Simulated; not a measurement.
{"formula": "Sr2Ag2ZrS5", "space_group": "C2/m", "property": "lattice thermal conductivity", "of": {"temperature_K": 300}, "method": {"name": "the phonons' Boltzmann equation with three-phonon, four-phonon and isotope scattering, and wave-like tunnelling between branches, on forces from r²SCAN", "program": "The DFT code, phono3py 4.13 and FourPhonon 1.3, with our own scripts for the force constants", "known_error": "In our tests near 300 K, some in PBEsol, crystals that were too anharmonic for this method or had imaginary modes came out at 0.3 to 4 times the measured value."}, "notes": ["The crystal is taken as perfectly ordered, and any mixing of its elements on one kind of site, as in a solid solution, would usually lower the conductivity, and greatly if their masses differ widely.", "Wavevectors q are in the reciprocal axes of the conventional cell.", "The remaining notes are on the crystal's structure and ground state.", "r²SCAN puts Cu's and Ag's filled d levels too high, so such a compound's gap is typically 0.6 to 1.1 eV too narrow, and can close."], "caution": "Some of these results are doubtful; see the notes after them.", "structure": {"cell": {"a": 13.024, "b": 3.895, "c": 10.285, "beta": 120.18}, "sites": [["Ag", "4i", 0.3496, 0, 0.5842], ["Sr", "4i", 0.1546, 0, 0.7418], ["Zr", "2a", 0, 0, 0], ["S", "2d", 0, 0.5, 0.5], ["S", "4i", 0.1716, 0, 0.2697], ["S", "4i", 0.3933, 0, 0.0571]], "relaxed_in": "r²SCAN", "starting_structure": "a calculated one, made by putting other elements into a structure from the Materials Project or the Crystallography Open Database and relaxing it with the learned potential PET-OMat"}, "values": {"conductivity_W_per_m_K": null}, "ground_state": {"method": "r²SCAN", "program": "dft", "energy_above_hull_meV_per_atom": 13, "magnetic_order": "none"}, "notes_on_the_results": {"notes": ["The conductivity isn't settled, since at 300 K the calculated widths of its phonons are on average 18.4% of their frequencies, counting none as over 100%, and we trust this perturbation theory only up to 8%. Without four-phonon scattering, whose calculated rates are unsure once they are so high, the mean width would be 11.9%. The fitted force constants give no imaginary phonon.", "The solution itself came to 0.65 W/(m K), as a mean over directions. That and the figures below may be far off, and count as no values. In our tests, crystals that were too anharmonic mostly came out at 0.4 to 0.9 times their measured conductivities, but CuI at 4 times. The force constants were fitted to the forces in 142 randomly displaced supercells, with Born charges found by perturbation theory with r²SCAN.", "By direction, the solution came to 0.49 W/(m K) along a, 0.92 along b and 0.50 along c, and its principal values are 0.47, 0.57 and 0.92. The lowest lies 27° from a.", "The heat capacity is 1.73 MJ/(m³ K). In displacements as large as classical thermal motion's, the cubic forces are 21% of the harmonic ones. The strongest bonds set that figure, which says little of a loosely held atom. Over all the modes, most of which carry little heat, the phonons' widths are on average 18.4% of their frequencies, and would be 11.9% without four-phonon scattering. Four-phonon collisions make 23% of the scattering of those that carry the heat.", "Half of the heat is carried by phonons below 94 cm⁻¹, and nine tenths below 193, in a spectrum that reaches 352. Half is carried by free paths of over 1.4 nm, in modes that hold 4.3% of the heat capacity. Half is carried by phonons that are faster than 2.0 km/s, and half by those that live longer than 0.73 ps. These medians follow whichever modes still carry the heat, so more scattering can raise them.", "By frequency, in steps of 50 cm⁻¹ from zero, the shares of the heat are 26, 27, 28, 10, 4 and 3%, with 3% above 300. By branch, counted from the lowest at each wavevector, the first 6 carry 6, 10, 3, 5, 4 and 5%, and the other 24 together 67%.", "These are the 8 modes with the largest shares of the heat on this mesh of 1,050 wavevectors, each with its number of equivalent wavevectors, its frequency, speed and lifetime, and their joint share: branch 1 at q = (0, 0, 1/7), ×2, 14 cm⁻¹, 2.5 km/s, 31 ps, 3.1%; branch 2 at q = (1/5, 0, 0), ×2, 15 cm⁻¹, 2.3 km/s, 23 ps, 2.0%; branch 4 at q = (1/5, 0, −1/7), ×2, 26 cm⁻¹, 4.6 km/s, 3.8 ps, 1.4%; branch 2 at q = (1/5, 1/15, −1/7), ×4, 20 cm⁻¹, 2.1 km/s, 9.0 ps, 1.3%; branch 5 at q = (1/5, 0, −2/7), ×2, 44 cm⁻¹, 4.4 km/s, 3.9 ps, 1.0%; branch 2 at q = (0, 0, 1/7), ×2, 14 cm⁻¹, 2.5 km/s, 8.4 ps, 0.8%; branch 2 at q = (1/5, 0, −1/7), ×2, 15 cm⁻¹, 2.4 km/s, 8.0 ps, 0.8%; branch 4 at q = (0, 1/15, 0), ×2, 27 cm⁻¹, 3.8 km/s, 2.8 ps, 0.8%. The modes nearest Γ also stand for the longer waves that the mesh misses, so their shares, and those of the lowest frequencies, depend on the mesh. The four-phonon rates are sampled at random, so the lifetime and share of a mode that is scattered mostly that way can be far off.", "It would be 27% higher without four-phonon scattering, the same with one isotope of each element, and the same by relaxation times, which treat every collision as resisting the flow. Tunnelling between modes gives 45% of it, or 0.29 W/(m K), which is left out of the shares of the heat above. Our own correction for the longest sound waves, which phono3py's mesh samples poorly, gives 3% of the conductivity. In grains of 100 nm, whose walls scatter every phonon, it is 0.63 W/(m K), or 97% as much. That includes 0.29 W/(m K) of tunnelling, which was calculated again with the walls' scattering added to the modes' widths. Of the heat in those grains, tunnelling aside, half is carried below 98 cm⁻¹ and nine tenths below 199, and the lowest three branches carry 16%. With tunnelling, the conductivity within such a grain is 0.47 W/(m K) along a, 0.91 along b and 0.47 along c. Tunnelling isn't calculated again for the mean values without four-phonon scattering and with one isotope of each element, but is held at 0.29 W/(m K).", "By the fitted force constants, the lowest optical mode at Γ is 18 cm⁻¹, with 64% of its kinetic energy on Ag, 17% on Sr and 17% on S; and the lowest mode of the waves that double the cell, at q = (1/2, 1/2, 1/2), is 13 cm⁻¹, with 89% of its kinetic energy on Ag. Under 40 cm⁻¹ the fit can be off by tens of cm⁻¹, and can hide a weak instability. A mode can be low because its atoms are heavy, so these shares needn't show which atom is held most loosely.", "At 300 K its phonons are strongly damped. Heat then also shifts their frequencies, which is left out, and can change the value by a third or more.", "A separate calculation of its harmonic spectrum, by frozen waves, found no imaginary mode at its own wavevectors."]}, "run_times": {"this_property": ["Drawing of randomly displaced supercells: 2 s on 4 vCPUs (Intel Xeon).", "r²SCAN single point, 110 runs: from 6 s (40 atoms, 12 k-points) to 29 s (50 atoms, 24 k-points) on 16 vCPUs (AMD EPYC), summing to 22 min.", "r²SCAN single point, 36 runs (30 atoms): from 17 s (2×2×2 k-mesh) to 27 s (12 k-points) on 4 vCPUs (AMD EPYC), summing to 13 min.", "r²SCAN DFPT permittivity and Born charges with their ground state (10 atoms, 108 k-points, further k-points of its own for the field's response): 63 s on 16 vCPUs (AMD EPYC).", "phono3py and FourPhonon, phonon Boltzmann transport with three-phonon scattering and randomly sampled four-phonon processes, after a fit of force constants to given forces (10 atoms, 1,050 three-phonon q-points): 6.9 min on 16 vCPUs (AMD EPYC).", "Together these used 8.8 vCPU-hours."]}}